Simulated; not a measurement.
{"material": "amorphous SiO₂/largely crystalline HfO₂ with an oxide layer of 75% La and 25% Nb", "family": "dipole layers between amorphous silica and largely crystalline hafnia", "design": {"dopant": "Nb", "codopant": "La", "share": 75}, "added_cations_1e14_per_cm2": {"La": 5.44, "Nb": 1.81}, "method": "Learned potentials made this structure. NEP89 quenched the two films, and PET-MAD relaxed them, and then, with every mass set to 25 u, melted the middle of the stack at 5000 K, held it at 3200 K for 4.5 ps, cooled it to 1400 K in 9 ps and then to 100 K, and relaxed it. r²SCAN at 500 eV (PAW, Γ point, dipole correction) then relaxed it for up to 12 steps, towards 0.12 eV/Å. Atoms tagged 0 stayed where the potentials put them, and those tagged 2 moved as one body. The undoped stacks' and crystalline oxides' values were calculated beforehand in the DFT code, with the same PAW files. A threshold shift is the vacuum step of a blank, which is the same stack with a layer of HfO₂, less this stack's.", "check_against_measurements": "This method missed its check: for six elements, differences between mean shifts were 0.32 V off, where 0.25 was allowed and predicting no change gives 0.44. That supports a large change's direction, and not its size. The other quantities are unchecked. No measured shift was compared for Nb.", "limits": "There is no silicon channel, gate metal or fixed charge, and the layer was put at the interface by hand. The potentials have no explicit long-range electrostatics. PET-MAD's energies favour large dipoles more than r²SCAN's do, so it probably exaggerates differences between layers. The slab's free faces can set its gap. The melt's height is fixed by an assumed volume for each oxide, which the added thickness mostly repeats.", "note": "This is one small glass. Its step scatters from glass to glass by 0.6 to 1.2 V, depending on the layer, so only the mean of many is a prediction. A state's shares are as the DFT code divides it among the atoms, and another division would give other shares.", "zero_of_the_shifts": "The blank only adds HfO₂ to HfO₂, which should shift nothing, yet its vacuum step lies 0.26 ± 0.05 V from that of the stack with no layer, for an unknown cause. So the zero of these shifts is unsure by about that much, and those from the blank were mostly more negative than the measured ones.", "threshold_shift_of_all_cells_V": {"mean": -0.548, "standard_error": 0.065, "cells": 128, "mean_from_the_stack_with_no_layer": -0.283}, "r2SCAN": {"vacuum_step_hafnia_less_silica_eV": -0.597, "slab_gap_eV": 3.944, "highest_filled_state_shares": {"Si": 0.01, "O": 0.94, "Hf": 0.02, "La": 0.03, "Nb": 0.0}, "lowest_empty_state_shares": {"Si": 0.01, "O": 0.31, "Hf": 0.0, "La": 0.11, "Nb": 0.57}, "threshold_shift_V": -0.365, "largest_force_left_eV_per_angstrom": 0.079, "dopants": {"La": {"effective_coordination_number": 5.68, "oxygen_bond_angstrom": 2.438, "share_of_its_oxygens_on_Si": 0.33, "share_of_its_oxygens_on_Hf": 0.56}, "Nb": {"effective_coordination_number": 4.05, "oxygen_bond_angstrom": 1.878, "share_of_its_oxygens_on_Si": 0.25, "share_of_its_oxygens_on_Hf": 0.0}}, "Si_O_Si_bridges": 42, "oxygens_on_one_Si": 12, "O_O_bonds": 0}, "structure_from_the_learned_potentials": {"cell_angstrom": [10.5, 10.5, 29.0], "elements": "Si O Si O O Si Si O Si O O O O Si O Si O O O O Si O Si O O Si Si Si O O O O Si O O Si O O O Si O O O Si O Si O O O O O O O Si Si O O O O O O O Si Si Si O Si O O Si O O Hf Hf Hf Hf Hf O O O Hf Hf O Hf Hf O O O O O O Hf O O O O O O Hf Hf O Hf O O O O O O Hf O O O Hf O Hf O Hf Hf O O O O O Hf O Hf O O O O O Hf Hf O Hf Hf O O O O O O O O La O O O O La La O O O O O O O O Nb Nb O La O La La", "tags": "1111001010010000000001011110000101010010101000101011001100011111111100112221222221112211211212121111121211121212221211212212121212211221211121221111111111111111111111", "positions_angstrom": [[7.888, 5.153, 8.644], [2.71, 0.801, 11.551], [1.084, 4.523, 11.109], [9.163, 9.94, 12.378], [0.617, 8.298, 5.525], [5.634, 7.336, 8.206], [5.666, 8.228, 11.182], [6.863, 6.361, 8.656], [8.658, 9.647, 10.891], [8.092, 10.269, 7.602], [0.619, 5.64, 5.661], [5.135, 7.765, 9.706], [3.835, 1.949, 5.035], [0.667, 4.243, 6.491], [4.625, 6.351, 7.38], [8.202, 0.136, 6.007], [4.425, 3.103, 7.277], [7.179, 9.641, 5.195], [0.771, 4.534, 8.09], [8.822, 2.155, 8.236], [4.677, 1.736, 8.115], [5.533, 4.869, 13.611], [8.435, 2.931, 6.869], [2.158, 9.268, 9.955], [9.088, 4.344, 16.5], [4.994, 6.413, 13.847], [2.418, 1.813, 10.277], [1.352, 7.004, 6.121], [7.817, 1.752, 5.884], [5.42, 7.312, 5.034], [9.778, 3.491, 6.169], [9.96, 9.381, 9.927], [3.579, 0.453, 5.678], [7.947, 2.669, 12.152], [2.006, 3.444, 6.059], [2.933, 9.695, 11.34], [9.753, 10.49, 5.527], [1.272, 7.04, 7.755], [3.57, 9.808, 15.036], [5.799, 8.831, 5.6], [5.9, 2.38, 14.278], [2.869, 7.014, 5.573], [2.067, 3.341, 10.542], [7.788, 0.97, 8.65], [6.238, 1.427, 8.439], [0.658, 9.84, 6.023], [7.835, 4.38, 10.062], [2.009, 0.063, 5.468], [9.302, 5.99, 8.49], [0.725, 9.852, 7.632], [7.963, 0.494, 10.188], [7.245, 8.735, 11.025], [3.978, 0.544, 7.256], [3.627, 3.347, 5.881], [4.866, 3.37, 13.455], [6.989, 10.242, 13.985], [5.976, 8.555, 7.193], [4.214, 4.76, 5.282], [7.401, 4.099, 7.392], [2.284, 8.864, 12.558], [1.152, 1.085, 9.511], [3.845, 1.754, 9.489], [8.562, 4.05, 11.51], [0.422, 5.976, 8.683], [5.646, 6.061, 16.787], [5.48, 7.29, 12.514], [0.856, 9.998, 9.243], [10.131, 3.826, 11.15], [4.566, 9.791, 5.117], [4.319, 6.324, 5.777], [2.486, 1.339, 16.548], [6.511, 4.712, 16.691], [6.921, 4.53, 22.434], [9.508, 2.777, 23.533], [4.258, 9.779, 23.526], [2.181, 4.729, 14.352], [9.511, 9.776, 23.53], [8.362, 1.03, 23.958], [5.512, 6.278, 21.95], [2.79, 6.279, 22.145], [1.674, 4.53, 22.437], [5.282, 6.321, 19.798], [0.282, 4.088, 14.569], [10.49, 2.772, 19.891], [9.508, 6.276, 23.532], [5.552, 4.533, 23.909], [9.163, 9.766, 18.314], [1.387, 4.554, 20.252], [0.302, 8.032, 23.899], [6.686, 7.987, 20.312], [4.084, 4.673, 19.903], [1.675, 8.03, 22.429], [4.195, 8.031, 19.718], [8.36, 4.53, 23.961], [1.249, 6.232, 18.214], [0.301, 4.525, 23.907], [4.062, 10.186, 18.041], [2.035, 4.584, 16.406], [2.595, 4.497, 18.368], [2.635, 1.109, 18.643], [1.399, 1.055, 20.323], [6.924, 8.025, 22.431], [9.368, 4.489, 19.768], [2.788, 2.782, 22.149], [4.139, 1.113, 20.108], [6.696, 2.538, 18.287], [0.648, 10.464, 14.549], [0.263, 2.772, 21.951], [5.264, 2.872, 19.768], [8.042, 6.276, 22.139], [1.333, 2.81, 18.381], [5.509, 2.788, 21.95], [6.925, 1.03, 22.431], [2.787, 9.78, 22.138], [0.104, 9.73, 19.86], [5.551, 1.031, 23.898], [7.979, 0.92, 18.814], [5.212, 9.855, 19.79], [8.362, 8.023, 23.958], [9.222, 2.448, 18.184], [8.037, 2.781, 22.144], [3.111, 8.033, 23.956], [9.383, 0.99, 20.241], [4.258, 2.781, 23.535], [1.365, 8.022, 20.248], [1.672, 1.029, 22.431], [6.666, 9.832, 18.362], [3.111, 1.028, 23.957], [9.01, 6.465, 18.145], [0.26, 9.781, 21.945], [5.552, 8.03, 23.902], [7.953, 8.153, 18.72], [8.019, 4.204, 18.189], [3.111, 4.533, 23.966], [4.26, 6.28, 23.535], [0.024, 6.294, 19.836], [5.51, 9.775, 21.942], [3.939, 2.816, 18.179], [9.365, 8.014, 20.154], [4.198, 5.948, 17.611], [0.267, 6.275, 21.952], [3.42, 6.364, 14.104], [0.302, 1.025, 23.905], [8.034, 9.777, 22.149], [6.279, 1.102, 12.114], [1.507, 7.851, 15.632], [8.892, 1.329, 15.198], [1.368, 9.988, 18.302], [1.719, 5.03, 12.459], [4.582, 1.174, 16.063], [2.717, 8.176, 17.874], [6.647, 1.021, 20.341], [6.644, 4.619, 20.0], [9.028, 8.584, 15.313], [5.638, 6.825, 15.327], [0.957, 5.897, 10.19], [3.468, 3.216, 14.275], [8.392, 5.099, 12.718], [6.373, 6.931, 17.992], [1.972, 9.211, 14.43], [8.783, 10.113, 14.351], [4.609, 9.514, 11.405], [10.259, 6.297, 16.169], [4.85, 2.821, 11.972], [0.417, 2.3, 16.102], [7.968, 3.722, 14.471]]}, "structure_after_r2SCAN": {"cell_angstrom": [10.5, 10.5, 29.0], "elements": "Si O Si O O Si Si O Si O O O O Si O Si O O O O Si O Si O O Si Si Si O O O O Si O O Si O O O Si O O O Si O Si O O O O O O O Si Si O O O O O O O Si Si Si O Si O O Si O O Hf Hf Hf Hf Hf O O O Hf Hf O Hf Hf O O O O O O Hf O O O O O O Hf Hf O Hf O O O O O O Hf O O O Hf O Hf O Hf Hf O O O O O Hf O Hf O O O O O Hf Hf O Hf Hf O O O O O O O O La O O O O La La O O O O O O O O Nb Nb O La O La La", "tags": "1111001010010000000001011110000101010010101000101011001100011111111100112221222221112211211212121111121211121212221211212212121212211221211121221111111111111111111111", "positions_angstrom": [[7.914, 5.187, 8.566], [2.658, 1.036, 11.509], [1.104, 4.636, 11.069], [9.179, 10.155, 12.395], [0.617, 8.298, 5.525], [5.634, 7.336, 8.206], [5.673, 8.519, 11.063], [6.863, 6.361, 8.656], [8.656, 9.853, 10.933], [8.092, 10.269, 7.602], [0.619, 5.64, 5.661], [5.15, 7.879, 9.661], [3.835, 1.949, 5.035], [0.667, 4.243, 6.491], [4.625, 6.351, 7.38], [8.202, 0.136, 6.007], [4.425, 3.103, 7.277], [7.179, 9.641, 5.195], [0.771, 4.534, 8.09], [8.822, 2.155, 8.236], [4.677, 1.736, 8.115], [5.411, 5.427, 13.621], [8.435, 2.931, 6.869], [2.154, 9.433, 9.933], [8.85, 5.189, 16.323], [4.861, 6.977, 13.774], [2.39, 1.975, 10.184], [1.352, 7.004, 6.121], [7.817, 1.752, 5.884], [5.42, 7.312, 5.034], [9.778, 3.491, 6.169], [9.943, 9.586, 9.934], [3.579, 0.453, 5.678], [7.907, 2.94, 12.19], [2.006, 3.444, 6.059], [2.941, 9.935, 11.276], [9.753, 10.49, 5.527], [1.272, 7.04, 7.755], [3.468, 10.768, 14.748], [5.799, 8.831, 5.6], [5.782, 2.95, 14.232], [2.869, 7.014, 5.573], [2.04, 3.506, 10.357], [7.788, 0.97, 8.65], [6.238, 1.427, 8.439], [0.658, 9.84, 6.023], [7.992, 4.381, 9.947], [2.009, 0.063, 5.468], [9.29, 6.041, 8.298], [0.725, 9.852, 7.632], [7.938, 0.676, 10.225], [7.267, 8.91, 10.943], [3.978, 0.544, 7.256], [3.627, 3.347, 5.881], [4.737, 3.929, 13.419], [6.991, 10.865, 13.792], [5.976, 8.555, 7.193], [4.214, 4.76, 5.282], [7.401, 4.099, 7.392], [2.306, 9.207, 12.558], [1.16, 1.223, 9.394], [3.867, 1.835, 9.493], [8.601, 4.22, 11.458], [0.38, 5.993, 8.631], [5.413, 6.928, 16.7], [5.427, 7.716, 12.441], [0.838, 10.127, 9.222], [10.192, 3.902, 11.32], [4.566, 9.791, 5.117], [4.319, 6.324, 5.777], [2.212, 2.17, 16.448], [6.257, 5.572, 16.669], [6.725, 5.459, 22.286], [9.312, 3.706, 23.385], [4.062, 10.708, 23.378], [2.093, 5.379, 14.252], [9.314, 10.706, 23.382], [8.165, 1.959, 23.81], [5.316, 7.207, 21.802], [2.594, 7.208, 21.997], [1.478, 5.459, 22.289], [5.095, 7.225, 19.678], [0.125, 5.082, 14.453], [10.274, 3.668, 19.767], [9.311, 7.205, 23.384], [5.356, 5.462, 23.761], [8.949, 10.684, 18.176], [1.19, 5.47, 20.118], [0.106, 8.961, 23.751], [6.512, 8.919, 20.147], [3.898, 5.569, 19.774], [1.478, 8.959, 22.281], [4.01, 8.924, 19.64], [8.164, 5.459, 23.813], [1.017, 7.076, 18.064], [0.105, 5.454, 23.759], [3.827, 11.042, 17.95], [1.882, 5.344, 16.297], [2.4, 5.374, 18.265], [2.415, 1.99, 18.538], [1.185, 1.973, 20.197], [6.727, 8.954, 22.283], [9.164, 5.385, 19.653], [2.591, 3.711, 22.001], [3.943, 2.017, 19.978], [6.488, 3.426, 18.15], [0.472, 11.145, 14.255], [0.067, 3.701, 21.803], [5.069, 3.767, 19.628], [7.846, 7.205, 21.991], [1.13, 3.7, 18.278], [5.312, 3.717, 21.802], [6.728, 1.959, 22.283], [2.591, 10.71, 21.99], [-0.134, 10.639, 19.724], [5.354, 1.96, 23.75], [7.771, 1.828, 18.67], [5.028, 10.75, 19.65], [8.165, 8.952, 23.81], [9.026, 3.356, 18.049], [7.841, 3.71, 21.996], [2.915, 8.962, 23.808], [9.163, 1.901, 20.111], [4.062, 3.71, 23.387], [1.159, 8.926, 20.081], [1.476, 1.958, 22.283], [6.447, 10.756, 18.188], [2.915, 1.957, 23.809], [8.768, 7.306, 17.997], [0.064, 10.71, 21.797], [5.356, 8.959, 23.754], [7.756, 9.053, 18.525], [7.819, 5.118, 18.053], [2.914, 5.462, 23.818], [4.063, 7.209, 23.387], [-0.211, 7.177, 19.69], [5.314, 10.704, 21.794], [3.726, 3.689, 18.051], [9.158, 8.908, 19.971], [3.96, 6.842, 17.494], [0.071, 7.204, 21.804], [3.279, 6.966, 13.963], [0.105, 1.954, 23.757], [7.838, 10.706, 22.001], [6.089, 1.568, 12.037], [1.475, 8.72, 15.558], [8.788, 2.039, 15.118], [1.128, 10.899, 18.192], [1.921, 5.156, 12.309], [4.379, 2.041, 16.023], [2.461, 9.042, 17.874], [6.447, 1.928, 20.197], [6.457, 5.541, 19.859], [8.919, 9.338, 15.366], [5.448, 7.574, 15.19], [0.801, 5.981, 10.167], [3.386, 3.835, 14.328], [8.308, 5.443, 12.448], [6.126, 7.881, 17.833], [1.898, 9.997, 14.279], [8.771, 10.795, 14.284], [4.612, 9.813, 11.204], [10.137, 7.101, 16.007], [4.706, 3.364, 11.943], [0.206, 3.2, 16.053], [7.804, 4.366, 14.348]]}, "run_times": ["melt and quench of 2 cells with the learned potential PET-MAD, 64 runs (166 atoms): 2,450 to 6,468 s each on 4 vCPUs (AMD EPYC, Intel Xeon).", "r²SCAN relaxation, 128 runs (166 atoms): 124 to 1,191 s each on 16 vCPUs (AMD EPYC, Intel Xeon).", "HSE06 single point, 4 runs (166 atoms): 526 to 824 s each on 16 vCPUs (AMD EPYC, Intel Xeon)."]}